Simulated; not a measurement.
{"formula": "Er2NiAs2", "space_group": "P6_3/mmc", "property": "Seebeck coefficient against doping and temperature", "of": {"carriers": "holes"}, "method": {"name": "Boltzmann equation at a constant relaxation time, on HSE06's bands without spin–orbit coupling, as our own script fitted them to its levels and r²SCAN's", "program": "Our DFT code and BoltzTraP2 26.3.1", "known_error": "In our tests on five undoped semimetals at 300 K, it had the wrong sign in two, and missed the measured coefficients by 8 to 79 μV/K, while it gave another, Fe₂VAl, a false gap of about 1 eV. In later tests with our DFT code on ScAs and WSi₂, whose bands overlap by over 1 eV, it had the right signs, and missed their small coefficients by up to 7 μV/K. Our only test on a doped crystal whose bands overlap by over 0.1 eV in r²SCAN was Cu₃SbSe₄, which is really a semiconductor, and there it missed measured coefficients by up to 370 μV/K. Those tests were with spin–orbit coupling."}, "notes": ["Each mass is that of one parabolic band with as many holes and the same conductivity or Seebeck coefficient. Those are of the holes alone, and count the undoped crystal's own among them.", "The values without an axis are for grains of all orientations side by side.", "While one sign of carrier conducts, the coefficient depends on how the relaxation time changes with energy, and not on its length. The second set of values has scattering in proportion to the density of states, which in doped crystals missed measurements by more, nearly always falling short, and sometimes had the wrong sign. Among undoped semimetals it had the measured sign in CoSi, NbP, NbAs, TaAs and ScAs, but on r²SCAN's bands not in Fe₂VAl.", "Doping only moves the Fermi level in the static crystal's bands, which is crude at 10²¹ per cm³. Phonon drag and polarons are left out, and whether the crystal can be so doped or so heated isn't calculated.", "The remaining notes are on the crystal's structure and ground state.", "Er is calculated as trivalent, with its 4f electrons held in the core, so their moment and levels are left out. Its PAW file is pslibrary's, regenerated with an added f projector that was set by agreement with VASP."], "caution": "Some of these results are doubtful; see the notes after them.", "values": {"net_doping_per_cm3": [1e+18, 1e+19, 1e+20, 1e+21], "seebeck_coefficient_microvolt_per_K": {"300 K": [-10, -10, -8, -2], "600 K": [-20, -20, -18, -1], "900 K": [-26, -26, -24, -1]}, "seebeck_coefficient_with_scattering_by_density_of_states_microvolt_per_K": {"300 K": [23, 22, 20, 2], "600 K": [18, 18, 18, 12], "900 K": [17, 17, 18, 21]}, "seebeck_coefficient_by_axis_microvolt_per_K": {"a": {"300 K": [-9, -9, -7, 4], "600 K": [-17, -17, -14, 8], "900 K": [-21, -21, -18, 9]}, "c": {"300 K": [-14, -14, -15, -40], "600 K": [-32, -32, -34, -66], "900 K": [-51, -51, -53, -82]}}, "conductivity_over_relaxation_time_1e18_per_ohm_m_s": {"300 K": [86, 86, 85, 80], "600 K": [89, 89, 88, 81], "900 K": [93, 93, 91, 85]}, "conductivity_over_relaxation_time_by_axis_1e18_per_ohm_m_s": {"a": {"300 K": [100, 100, 100, 100], "600 K": [110, 110, 110, 110], "900 K": [120, 120, 120, 110]}, "c": {"300 K": [49, 49, 48, 29], "600 K": [47, 47, 46, 29], "900 K": [44, 44, 43, 29]}}, "undoped_seebeck_coefficient_microvolt_per_K": {"300 K": -10, "600 K": -20, "900 K": -26}, "undoped_seebeck_coefficient_with_scattering_by_density_of_states_microvolt_per_K": {"300 K": 23, "600 K": 18, "900 K": 17}, "undoped_seebeck_coefficient_by_axis_microvolt_per_K": {"a": {"300 K": -9, "600 K": -17, "900 K": -21}, "c": {"300 K": -14, "600 K": -32, "900 K": -51}}, "undoped_conductivity_over_relaxation_time_1e18_per_ohm_m_s": {"300 K": 86, "600 K": 89, "900 K": 93}, "undoped_conductivity_over_relaxation_time_by_axis_1e18_per_ohm_m_s": {"a": {"300 K": 100, "600 K": 110, "900 K": 120}, "c": {"300 K": 49, "600 K": 47, "900 K": 44}}, "undoped_carriers_of_each_sign_per_cm3": {"300 K": 6.5e+20, "600 K": 7.1e+20, "900 K": 7.9e+20}, "fermi_level_below_the_valence_band_top_eV": {"300 K": [0.68, 0.68, 0.7, 0.84], "600 K": [0.69, 0.7, 0.71, 0.84], "900 K": [0.71, 0.71, 0.72, 0.85]}, "conductivity_mass_in_electron_masses": {"300 K": [0.35, 0.35, 0.36, 0.48], "600 K": [0.38, 0.38, 0.38, 0.5], "900 K": [0.41, 0.41, 0.42, 0.52]}, "seebeck_mass_in_electron_masses": {"300 K": [0.39, 0.39, 0.39, 0.36], "600 K": [0.39, 0.39, 0.39, 0.44], "900 K": [0.41, 0.41, 0.42, 0.48]}, "overlap_of_these_bands_eV": 0.98}, "structure": {"cell": {"a": 4.049, "c": 14.034}, "sites": [["Er", "4f", "1/3", "2/3", 0.6175], ["Ni", "2b", 0, 0, 0.25], ["As", "2a", 0, 0, 0], ["As", "2c", "1/3", "2/3", 0.25]], "relaxed_in": "r²SCAN", "starting_structure": "a calculated one from the Materials Project"}, "ground_state": {"method": "r²SCAN", "program": "our DFT code", "energy_above_hull_meV_per_atom": 27, "magnetic_order_without_4f_moments": "none"}, "notes_on_the_results": {"notes": ["The bands are r²SCAN's, corrected by a fit to HSE06's own levels at 40 k-points. Near the edges the fit misses a point that is left out of it by about 2 meV, on average.", "The bands have an overlap of 0.98 eV, against an overlap of 1.04 eV in r²SCAN. A narrow gap or an overlap can change much with the method, and these results with it. The 4f electrons of Er are held in the core. That leaves out their moments, which would scatter the carriers, and their levels, which may lie in the gap and trap them.", "Within 0.3 eV of their top, the valence bands have maxima at Γ (one valley, shared by 2 bands).", "These bands leave out spin–orbit coupling, which our DFT code can't give with the PAW files that we made to hold 4f in the core. It would change the coefficient wherever it splits or moves a band's edge, and may well split the holes', which several bands share. In VASP's r²SCAN, the bands have an overlap of 1.10 eV with it, and an overlap of 1.03 eV without.", "BoltzTraP2 interpolated the bands from 639 k-points that symmetry leaves distinct, and misses further points in and around the overlap by about 3 meV.", "If the real crystal has a gap, even HSE06 may leave it too narrow or closed, since the structure was relaxed without one, which can move the bonds that set it.", "The undoped crystal's own electrons and holes change the coefficient by 10 μV/K or more up to 10²¹ per cm³ at 300 K, up to 10²¹ at 600 K and up to 10²¹ at 900 K, and the second set's often at heavier doping and lower temperature too. Those values, of which some even have their sign reversed, hang on the overlap, and on giving electrons and holes the same relaxation time.", "The undoped values hang on the overlap, and the coefficient above all on the assumption that electrons and holes have the same relaxation time. At 300, 600 and 900 K the two sets disagree even in its sign, so the bands alone don't settle it.", "No doping that was calculated gives the coefficient the carriers' own sign, so they have no power factor."]}, "run_times": {"this_property": ["Our DFT code, r²SCAN single point with band energies, 5 runs (10 atoms, 300 k-points): from 13 s (bands at 4 k-points) to 52 s (bands at 83 k-points) on 4 vCPUs (Intel Xeon), summing to 2.5 min.", "Our DFT code, r²SCAN single point with band energies, 5 runs (10 atoms, 300 k-points): from 7 s (bands at 123 k-points) to 14 s (bands at 124 k-points) on 16 vCPUs, summing to 56 s.", "Gaussian-process model of a hybrid's correction to the bands, 3 runs: 1 s each on 4 vCPUs (Intel Xeon), summing to 3 s.", "Our DFT code, HSE06 single point with band energies, 2 runs (10 atoms, 50 k-points, light settings): 2.2 min (bands at 12 k-points) and 3.9 min (bands at 18 k-points) on 16 vCPUs (AMD EPYC).", "BoltzTraP2, band interpolation and Boltzmann transport (10 atoms, 10 bands, 639 irreducible k-points): 26 s on 4 vCPUs (Intel Xeon).", "BoltzTraP2, band interpolation and search for valleys (10 atoms, 10 bands, 639 irreducible k-points): 20 s on 4 vCPUs (Intel Xeon).", "Together these used 2.1 vCPU-hours."]}}